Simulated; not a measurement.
{"formula": "Ti6AlSi", "space_group": "P-6m2", "property": "surface energy and work function", "of": {"face": "(1 0 -1 0)", "terminations": ["2 Ti, with TiAl at 0.83 Å beneath it as cut", "2 Ti, with TiSi at 0.81 Å beneath it as cut"]}, "method": {"name": "r²SCAN on a slab", "program": "dft", "known_error": "In our r²SCAN tests, work functions were 0.2 eV too low on average and up to 0.7 (37 faces of 16 crystals), and five elements' mean surface energies within 21% of measurement; compounds' are untested."}, "notes": ["The surface stress is rough: in our test on one face of a metal, it went from 0.8 to 1.9 N/m with the mesh and the thickness.", "The cut breaks 30.8 Ti–Ti (2.84 to 2.95 Å), 7.7 Ti–Al (2.84 Å) and 7.7 Ti–Si (2.84 Å) bonds per nm², for the two new faces together.", "The slab's two sides differ, so its energy and stress are their means, and any pair of numbers is in the order of the terminations.", "The slab is bare and stoichiometric. A learned potential (PET-OMat) chose its cut and starting positions, from which r²SCAN relaxed it, with its middle held. A reconstruction may have been missed, and no other thickness was tried."], "values": {"mean_surface_energy_J_per_m2": 2.23, "work_function_eV": [3.56, 3.58], "mean_tensile_surface_stress_averaged_over_directions_N_per_m": 1.6, "outer_atoms_move_out_from_slab_middle_A": [{"Ti": -0.11}, {"Ti": -0.07}]}, "structure": {"cell": {"a": 5.685, "c": 4.571}, "sites": [["Ti", "3j", 0.494, 0.506, 0], ["Ti", "3k", 0.8366, 0.1634, 0.5], ["Al", "1a", 0, 0, 0], ["Si", "1d", "1/3", "2/3", 0.5]], "relaxed_in": "r²SCAN", "starting_structure": "a calculated one from the Alexandria database", "slab": {"atoms": 24, "thickness_A": 14.8, "surface_cell": {"a": 4.57, "b": 5.68, "gamma": 90.0}}}, "ground_state": {"method": "r²SCAN", "program": "dft", "energy_above_hull_meV_per_atom": 34, "magnetic_order": "none"}, "notes_on_the_results": {"notes": ["Another cut of this face gives 2.11 J/m², as the mean of its two sides."]}, "run_times": {"this_property": ["The learned potential PET-OMat, first guess at the structure, which DFT may not use (8 atoms): 8 s on 4 vCPUs (AMD EPYC).", "The learned potential PET-OMat, screening and relaxations of candidate slabs, 3 runs (at most 112 atoms): from 46 s (1 face) to 3.3 min (12 faces) on 16 vCPUs (AMD EPYC), summing to 4.9 min.", "r²SCAN relaxation in a fixed cell, 5 runs (cell with vacuum): from 23 s to 66 s (both of those: 24 atoms, 56 k-points, 5 steps) on 16 vCPUs, summing to 4.2 min.", "r²SCAN single point, 5 runs (cell with vacuum): from 25 s (24 atoms, 100 k-points) to 74 s (32 atoms, 100 k-points) on 16 vCPUs, summing to 3.6 min.", "r²SCAN single point, 3 runs (8 atoms): from 32 s (1,500 k-points) to 2.0 min (1,680 k-points) on 4 vCPUs (Intel Xeon), summing to 3.9 min.", "Together these used 3.7 vCPU-hours.", "These runs were for 5 cuts of its faces together."]}}